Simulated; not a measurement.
{"formula": "Ti4InSiN2", "space_group": "P-6m2", "property": "optical response and colour of a metal", "method": {"name": "r²SCAN", "program": "dft", "known_error": "In our tests on 21 metals, its reflectance near 633 nm missed the measured one by 4 percentage points in the median, but by 19 to 28 in copper, TiN and AuAl₂, and in an earlier test by 38 in VN."}, "notes": ["The spectrum is that of independent particles, without local fields or spin–orbit coupling. The free electrons' damping isn't calculated, but taken as 0.1 eV. The transitions between bands are smeared by 0.1 eV, and their lifetimes, which would smooth peaks and dips, are left out.", "A reflectance is a flat surface's at normal incidence, and the colour is that of its mirror reflection in daylight. They and ε are means over polarisations. The film is free-standing and has that mean ε, and the sunlight is AM1.5G. The sphere is far smaller than the wavelength, and a value for a range is a mean over photon energy.", "The lowest plasmon is taken as the first energy at which ε₁ rises through zero with an ε₂ under 2, or under 5 if that zero is sharp. The strongest peak of energy loss can lie far higher. Over 8 eV ε₁ often grazes zero, so the plasmon can be many eV wide, and another zero could have counted. Its energy hasn't been tested against measurement."], "structure": {"cell": {"a": 3.036, "c": 13.333}, "sites": [["Ti", "2g", 0, 0, 0.3511], ["Ti", "2h", "1/3", "2/3", 0.1801], ["In", "1a", 0, 0, 0], ["Si", "1d", "1/3", "2/3", 0.5], ["N", "2i", "2/3", "1/3", 0.2629]], "relaxed_in": "r²SCAN", "starting_structure": "a calculated one from the Open Quantum Materials Database"}, "values": {"unscreened_plasma_energy_of_free_electrons_eV": 3.89, "least_unscreened_plasma_energy_over_polarisations_eV": 2.62, "polarisation_of_plasmon_and_onset": "across c", "lowest_plasmon_eV": 15.16, "interband_onset_eV": null, "reflectance_percent": {"450 nm": 48, "550 nm": 53, "633 nm": 52, "650 nm": 52}, "permittivity_at_633_nm": {"ε1": 3.5, "ε2": 21}, "interband_ε2": {"0.5 eV": 68, "0.75 eV": 51, "1 eV": 34, "1.25 eV": 25, "1.5 eV": 21, "2 eV": 22, "3 eV": 13, "5 eV": 11}, "colour_CIELAB": {"L*": 78, "a*": -2, "b*": 5, "C*": 5}, "sunlight_absorbed_by_an_opaque_piece_percent": 43, "daylight_through_a_10_nm_film_percent": 23, "width_of_hyperbolic_range_eV": 0.0, "absorption_of_a_small_sphere_in_water_um2_per_um3": {"400 to 700 nm": 15, "700 to 1350 nm": 5.8}, "mean_interband_ε2_from_800_to_2500_nm": 38}, "ground_state": {"method": "r²SCAN", "program": "dft", "energy_above_hull_meV_per_atom": 57, "magnetic_order": "none"}, "notes_on_the_results": {"notes": ["The free electrons' plasma energy is 3.89 eV (4.4 across c and 2.6 along c). The plasmon is given for light polarised across c, where the crystal conducts best. That polarisation's ε₁ first rises through zero at 1.67 eV, but with an ε₂ of 17 that is too damped to count as a plasmon. The lowest zero that is sharp, or has little loss, is the plasmon at 15.16 eV.", "Up to 8 eV, the mean ε₂ of the transitions between bands has a local peak of 68 at 0.5 eV. For light polarised across c, the ε₂ of the transitions between bands is already over 1 at 0.3 eV, the lowest energy that is looked at, so no onset is given. A clear window, in which it stays under 1 just above the plasmon, is looked for only where the plasmon lies under 5 eV.", "At 633 nm, depending on the polarisation, it reflects 53% across c and 50% along c, a contrast of 4 points by the unrounded values.", "The absorption of a small sphere of it in water has no strong, clear peak between 0.5 and 5 eV, but rises to 44 μm² per μm³ by 5 eV. The sphere's plasmon needs ε₁ near −3.5 and a small ε₂.", "From 5.01 eV to 6.02 eV, ε₁ is negative for one polarisation and positive for another, and that is the widest of several such stretches. But to count as hyperbolic it has to be larger in size than ε₂ in both, and no such range is 0.05 eV wide. Within that stretch it comes nearest at 5.45 eV, where ε is −2.1 + 11i across c and 1.8 + 9.4i along c."]}, "run_times": {"this_property": ["r²SCAN single point with independent-particle optics (8 atoms, 784 k-points, 93 bands, k·p interpolation between the k-points): 72 s on 4 vCPUs (AMD EPYC)."]}}